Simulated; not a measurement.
{"formula": "MgRh2SnO6", "space_group": "R3", "property": "infrared spectrum", "method": {"name": "r²SCAN, from the harmonic vibrations at Γ and the Born charges", "program": "dft", "known_error": "In our tests of r²SCAN on 200 measured infrared and Raman lines of 41 crystals, half of the frequencies were within 1.6% and nine in ten within 7%, soft ones worst, but no intensity was compared with a measurement."}, "notes": ["By symmetry, the optical modes are 9A + 9E, seen in both Raman and infrared spectra.", "Only a few kinds of bond are examined in naming a mode's motion, so it may also stretch others.", "The lines are at their harmonic, transverse frequencies. Stability away from Γ wasn't calculated. Intensities are areas, averaged over directions and for a mole of the formula as it's written. A relative one has the largest as 100. Brackets give the direction of the field that is absorbed. Only the main shares of the kinetic energy are given.", "The values leave out spin–orbit coupling.", "The remaining notes are on the crystal's structure and ground state.", "In our tests on compounds of Rh, Ir, Pd, Pt or Au with oxygen or a halogen, the gap in r²SCAN was typically 30 to 50% narrower than HSE06's, which may itself be too wide."], "caution": "Some of these results are doubtful; see the notes after them.", "values": {"infrared_active_lines": 18, "strongest_line_cm-1": 546, "its_intensity_km_per_mol": 1654, "total_intensity_km_per_mol": 5264, "highest_polar_longitudinal_frequency_cm-1": 658, "lines": [{"frequency_cm-1": 177, "symmetry": "A (∥ c)", "relative_intensity": 4, "raman_active": true, "kinetic_energy": "Sn 50%, Rh 41%"}, {"frequency_cm-1": 212, "symmetry": "E (⊥ c)", "relative_intensity": 9, "raman_active": true, "kinetic_energy": "Sn 54%, Rh 36%"}, {"frequency_cm-1": 254, "symmetry": "A (∥ c)", "relative_intensity": 5, "raman_active": true, "kinetic_energy": "Rh 49%, Mg 35%"}, {"frequency_cm-1": 264, "symmetry": "E (⊥ c)", "relative_intensity": 4, "raman_active": true, "kinetic_energy": "Rh 78%"}, {"frequency_cm-1": 317, "symmetry": "E (⊥ c)", "relative_intensity": 8, "raman_active": true, "kinetic_energy": "Mg 60%, O 26%"}, {"frequency_cm-1": 343, "symmetry": "A (∥ c)", "relative_intensity": 4, "raman_active": true, "kinetic_energy": "Mg 53%, Rh 36%"}, {"frequency_cm-1": 363, "symmetry": "E (⊥ c)", "relative_intensity": 4, "raman_active": true, "kinetic_energy": "O 77%"}, {"frequency_cm-1": 380, "symmetry": "A (∥ c)", "relative_intensity": 3, "raman_active": true, "kinetic_energy": "O 90%"}, {"frequency_cm-1": 430, "symmetry": "E (⊥ c)", "relative_intensity": 0, "raman_active": true, "kinetic_energy": "O 93%"}, {"frequency_cm-1": 452, "symmetry": "A (∥ c)", "relative_intensity": 0, "raman_active": true, "kinetic_energy": "O 96%"}, {"frequency_cm-1": 508, "symmetry": "E (⊥ c)", "relative_intensity": 38, "raman_active": true, "kinetic_energy": "O 95%"}, {"frequency_cm-1": 529, "symmetry": "A (∥ c)", "relative_intensity": 94, "raman_active": true, "kinetic_energy": "O 85%"}, {"frequency_cm-1": 546, "symmetry": "A (∥ c)", "relative_intensity": 0, "raman_active": true, "kinetic_energy": "O 94%", "motion": "stretches Sn–O and Mg–O"}, {"frequency_cm-1": 546, "symmetry": "E (⊥ c)", "relative_intensity": 100, "raman_active": true, "kinetic_energy": "O 84%"}, {"frequency_cm-1": 563, "symmetry": "A (∥ c)", "relative_intensity": 3, "raman_active": true, "kinetic_energy": "O 99%"}, {"frequency_cm-1": 576, "symmetry": "E (⊥ c)", "relative_intensity": 6, "raman_active": true, "kinetic_energy": "O 95%"}, {"frequency_cm-1": 630, "symmetry": "A (∥ c)", "relative_intensity": 5, "raman_active": true, "kinetic_energy": "O 100%", "motion": "stretches Sn–O"}, {"frequency_cm-1": 631, "symmetry": "E (⊥ c)", "relative_intensity": 31, "raman_active": true, "kinetic_energy": "O 94%", "motion": "stretches Sn–O"}]}, "structure": {"cell": {"a": 5.208, "c": 13.91}, "sites": [["Mg", "3a", 0, 0, 0], ["Rh", "3a", 0, 0, 0.2031], ["Rh", "3a", 0, 0, 0.7028], ["Sn", "3a", 0, 0, 0.5009], ["O", "9b", 0.0363, 0.6701, 0.2721], ["O", "9b", 0.0356, 0.3656, 0.7731]], "relaxed_in": "r²SCAN", "starting_structure": "a calculated one from the Alexandria database"}, "ground_state": {"method": "r²SCAN", "program": "dft", "energy_above_hull_meV_per_atom": 19, "magnetic_order": "none"}, "notes_on_the_results": {"notes": ["The second strongest line, at 529 cm⁻¹, is 94% as strong as the strongest, so a small error could make them change places.", "The Born charges, as means over directions and each element's atoms, are 2.22 for Mg, 2.02 for Rh, 4.00 for Sn and −1.71 for O. A line's dipole needn't follow from the mean Born charges, since their principal values run from 1.79 to 2.60 for Rh and from −2.90 to −0.77 for O."]}, "run_times": {"this_property": ["r²SCAN DFPT Γ-point phonons, permittivity and Born charges with their ground state (10 atoms, 5×5×5 k-mesh, further k-points of its own for the field's response): 23 s on 16 vCPUs (AMD EPYC)."]}}